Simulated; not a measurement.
{"material": "amorphous SiO₂/largely crystalline HfO₂ with an oxide layer of 50% Mo and 50% Pr", "family": "dipole layers between amorphous silica and largely crystalline hafnia", "design": {"dopant": "Pr", "codopant": "Mo", "share": 50}, "added_cations_1e14_per_cm2": {"Mo": 3.63, "Pr": 3.63}, "method": "Learned potentials made this structure. NEP89 quenched the two films, and PET-MAD relaxed them, and then, with every mass set to 25 u, melted the middle of the stack at 5000 K, held it at 3200 K for 4.5 ps, cooled it to 1400 K in 9 ps and then to 100 K, and relaxed it. r²SCAN in our DFT code at 500 eV (PAW, Γ point, dipole correction) then relaxed it for up to 12 steps, towards 0.12 eV/Å. Atoms tagged 0 stayed where the potentials put them, and those tagged 2 moved as one body. The undoped stacks' and crystalline oxides' values were calculated beforehand in our DFT code, with the same PAW files. A threshold shift is the vacuum step of a blank, which is the same stack with a layer of HfO₂, less this stack's. The learned potential is poor for open 4f shells, so it melted La in place of Pr, and only the DFT relaxation tells the two apart. There Pr is trivalent, with its 4f electrons held in the core, so their levels are left out of the gap.", "check_against_measurements": "This method missed its check: for six elements, differences between mean shifts were 0.32 V off, where 0.25 was allowed and predicting no change gives 0.44. That supports a large change's direction, and not its size. The other quantities are unchecked. No measured shift was compared for Mo. No measured shift was compared for Pr.", "limits": "There is no silicon channel, gate metal or fixed charge, and the layer was put at the interface by hand. The potentials have no explicit long-range electrostatics. PET-MAD's energies favour large dipoles more than r²SCAN's do, so it probably exaggerates differences between layers. The slab's free faces can set its gap. The melt's height is fixed by an assumed volume for each oxide, which the added thickness mostly repeats.", "note": "This is one small glass. Its step scatters from glass to glass by 0.6 to 1.2 V, depending on the layer, so only the mean of many is a prediction. A state's shares are as our DFT code divides it among the atoms, and another division would give other shares.", "caution": "Some of these results are doubtful; see the notes after them.", "zero_of_the_shifts": "The blank only adds HfO₂ to HfO₂, which should shift nothing, yet its vacuum step lies 0.26 ± 0.05 V from that of the stack with no layer, for an unknown cause. So the zero of these shifts is unsure by about that much, and those from the blank were mostly more negative than the measured ones.", "threshold_shift_of_all_cells_V": {"mean": -0.447, "standard_error": 0.077, "cells": 127, "mean_from_the_stack_with_no_layer": -0.185}, "r2SCAN": {"vacuum_step_hafnia_less_silica_eV": -0.547, "slab_gap_eV": 2.646, "highest_filled_state_shares": {"O": 0.94, "Si": 0.0, "Hf": 0.02, "Pr": 0.03, "Mo": 0.0}, "lowest_empty_state_shares": {"O": 0.41, "Si": 0.02, "Hf": 0.0, "Pr": 0.01, "Mo": 0.56}, "threshold_shift_V": -0.805, "largest_force_left_eV_per_angstrom": 0.436, "dopants": {"Mo": {"effective_coordination_number": 3.82, "oxygen_bond_angstrom": 1.764, "share_of_its_oxygens_on_Si": 0.19, "share_of_its_oxygens_on_Hf": 0.38}, "Pr": {"effective_coordination_number": 5.65, "oxygen_bond_angstrom": 2.423, "share_of_its_oxygens_on_Si": 0.22, "share_of_its_oxygens_on_Hf": 0.65}}, "Si_O_Si_bridges": 45, "oxygens_on_one_Si": 6, "O_O_bonds": 0}, "structure_from_the_learned_potentials": {"cell_angstrom": [10.5, 10.5, 30.0], "elements": "O O O O Si O O Si O Si O Si O O O O O Si Si O O Si Si Si O Si O O O Si O O O Si Si O O O Si O Si O O Si O Si O O Si O O O O O Si O O O O O O Si O Si Si O O O Si O O Si O O Hf O O O O O Hf O Hf Hf O O O Hf Hf O Hf Hf O O Hf Hf O O O O O O O O O Hf O O Hf Hf O O O O O O O Hf O O O Hf Hf Hf O Hf Hf O O O Hf O O O Hf O O O Hf O Hf O Hf O O O O Pr O O O O O Pr Mo O Mo Mo O O Mo O O O O Pr Pr O O O", "tags": "11101010110011101010101001111111010100000111000000000001100111001111000111221212221211212222211111112212122121221211212111211122221221122111212211111111111111111111111111", "positions_angstrom": [[2.764, 6.208, 11.488], [7.818, 7.892, 9.966], [9.567, 2.534, 11.932], [5.884, 2.443, 5.498], [0.4, 2.936, 11.078], [0.564, 1.267, 5.413], [7.099, 1.056, 11.999], [8.22, 1.629, 8.298], [9.041, 5.892, 8.948], [3.794, 5.525, 10.501], [4.979, 0.571, 7.263], [3.121, 4.092, 7.68], [9.81, 6.627, 11.263], [0.601, 9.186, 9.827], [10.235, 7.333, 14.506], [8.508, 2.124, 5.258], [8.428, 8.227, 12.643], [9.2, 8.319, 5.875], [1.508, 8.14, 8.986], [8.0, 7.351, 5.269], [5.582, 0.757, 9.916], [5.835, 0.018, 8.516], [8.322, 7.229, 11.399], [1.862, 1.843, 8.775], [3.276, 1.653, 5.629], [4.457, 7.851, 8.996], [8.303, 1.956, 9.849], [3.312, 4.841, 9.123], [0.278, 4.372, 10.389], [10.316, 5.834, 9.947], [0.558, 8.826, 12.503], [1.066, 6.626, 9.304], [7.012, 6.582, 7.546], [9.774, 8.563, 13.55], [3.934, 6.487, 6.168], [3.031, 8.466, 9.544], [9.583, 1.3, 7.495], [5.411, 6.386, 5.473], [4.66, 1.943, 6.447], [0.157, 7.94, 5.226], [6.974, 6.236, 5.945], [9.546, 0.079, 11.346], [3.107, 1.762, 9.793], [8.558, 1.381, 11.341], [1.915, 0.639, 7.683], [9.534, 1.0, 5.891], [1.792, 3.168, 7.812], [2.84, 7.321, 5.308], [8.152, 7.243, 8.506], [7.395, 0.229, 8.11], [2.162, 9.77, 5.422], [4.149, 7.168, 7.609], [7.429, 4.682, 5.626], [3.195, 5.057, 6.393], [1.643, 8.293, 5.805], [5.17, 9.53, 11.931], [4.875, 6.746, 10.103], [9.048, 9.944, 5.624], [7.467, 2.858, 7.54], [9.432, 9.772, 14.506], [4.777, 4.495, 11.393], [5.582, 0.521, 11.532], [4.41, 3.12, 7.537], [1.981, 0.748, 6.038], [2.842, 1.559, 11.394], [0.579, 1.881, 9.797], [5.573, 8.95, 8.73], [1.814, 2.728, 11.896], [7.337, 3.072, 5.932], [9.196, 7.953, 7.478], [1.437, 8.235, 7.402], [0.509, 9.908, 11.274], [5.505, 0.987, 19.015], [0.356, 8.577, 21.085], [2.174, 0.519, 24.346], [0.422, 6.918, 24.771], [2.061, 2.448, 16.354], [2.178, 9.766, 22.762], [3.808, 0.678, 20.853], [5.675, 9.773, 22.759], [9.173, 0.52, 24.344], [5.675, 7.246, 22.959], [7.05, 2.303, 19.329], [5.674, 0.523, 24.343], [3.517, 8.725, 14.695], [0.613, 3.389, 21.133], [5.674, 1.996, 22.953], [7.356, 7.427, 19.375], [7.425, 8.36, 23.242], [7.425, 4.478, 24.716], [5.674, 5.773, 24.347], [0.426, 3.106, 23.244], [3.926, 4.477, 24.719], [7.194, 3.302, 21.036], [2.582, 4.618, 16.895], [9.244, 10.065, 20.719], [3.796, 5.941, 20.651], [7.269, 5.944, 20.795], [9.133, 6.454, 19.065], [4.415, 0.639, 16.216], [0.424, 4.476, 24.716], [9.175, 7.241, 22.95], [7.595, 0.68, 20.439], [7.428, 6.92, 24.769], [5.626, 6.203, 18.921], [7.425, 3.11, 23.242], [2.174, 7.239, 22.956], [8.093, 3.529, 18.26], [3.923, 8.358, 23.246], [3.89, 2.159, 19.44], [7.425, 9.728, 24.717], [0.423, 9.725, 24.713], [3.926, 3.333, 21.117], [2.174, 1.989, 22.955], [3.971, 8.643, 21.071], [0.333, 7.831, 17.185], [3.922, 6.918, 24.774], [5.667, 10.062, 20.637], [9.176, 1.992, 22.955], [2.6, 3.702, 18.813], [0.403, 0.594, 20.541], [2.173, 7.78, 16.443], [3.924, 3.109, 23.244], [2.173, 4.571, 20.659], [0.889, 5.947, 20.166], [2.09, 10.048, 20.641], [2.174, 5.769, 24.348], [5.674, 4.524, 22.761], [3.924, 1.669, 24.77], [3.926, 9.727, 24.72], [3.994, 7.504, 19.293], [7.423, 1.67, 24.768], [9.172, 9.769, 22.759], [1.998, 6.135, 15.404], [5.59, 4.891, 20.622], [9.175, 4.518, 22.758], [0.424, 1.667, 24.774], [7.41, 8.7, 21.117], [0.284, 7.585, 19.217], [2.393, 0.856, 18.706], [9.174, 5.772, 24.342], [0.154, 4.474, 13.83], [0.425, 8.355, 23.241], [2.177, 4.518, 22.763], [6.388, 9.33, 15.516], [8.588, 5.38, 15.415], [5.441, 3.539, 19.039], [3.33, 8.238, 12.392], [2.16, 8.648, 19.164], [10.29, 0.921, 17.353], [5.04, 6.594, 13.386], [9.095, 8.992, 19.022], [5.686, 8.746, 19.185], [6.601, 5.096, 16.894], [10.332, 5.456, 15.162], [1.832, 9.952, 16.214], [1.495, 0.953, 17.096], [4.705, 9.498, 15.882], [1.97, 0.143, 11.582], [2.672, 6.416, 17.934], [5.88, 5.281, 12.666], [7.345, 5.968, 11.79], [4.092, 8.392, 17.218], [6.324, 4.227, 13.911], [4.303, 1.465, 12.081], [9.272, 4.571, 20.294], [8.768, 8.955, 16.531], [0.429, 4.613, 16.641], [7.376, 7.324, 17.297], [4.427, 4.598, 16.383]]}, "structure_after_r2SCAN": {"cell_angstrom": [10.5, 10.5, 30.0], "elements": "O O O O Si O O Si O Si O Si O O O O O Si Si O O Si Si Si O Si O O O Si O O O Si Si O O O Si O Si O O Si O Si O O Si O O O O O Si O O O O O O Si O Si Si O O O Si O O Si O O Hf O O O O O Hf O Hf Hf O O O Hf Hf O Hf Hf O O Hf Hf O O O O O O O O O Hf O O Hf Hf O O O O O O O Hf O O O Hf Hf Hf O Hf Hf O O O Hf O O O Hf O O O Hf O Hf O Hf O O O O Pr O O O O O Pr Mo O Mo Mo O O Mo O O O O Pr Pr O O O", "tags": "11101010110011101010101001111111010100000111000000000001100111001111000111221212221211212222211111112212122121221211212111211122221221122111212211111111111111111111111111", "positions_angstrom": [[2.786, 6.3, 11.482], [7.808, 7.961, 9.92], [9.578, 2.538, 11.937], [5.884, 2.443, 5.498], [0.404, 2.962, 11.082], [0.564, 1.267, 5.413], [7.098, 1.04, 11.972], [8.22, 1.629, 8.298], [9.03, 5.909, 8.994], [3.779, 5.573, 10.491], [4.979, 0.571, 7.263], [3.121, 4.092, 7.68], [9.771, 6.747, 11.285], [0.635, 9.212, 9.796], [9.778, 8.05, 14.695], [8.508, 2.124, 5.258], [8.322, 8.465, 12.536], [9.2, 8.319, 5.875], [1.535, 8.143, 8.989], [8.0, 7.351, 5.269], [5.568, 0.741, 9.915], [5.835, 0.018, 8.516], [8.28, 7.361, 11.383], [1.862, 1.843, 8.775], [3.276, 1.653, 5.629], [4.469, 7.853, 8.998], [8.299, 1.99, 9.843], [3.283, 4.847, 9.129], [0.255, 4.434, 10.479], [10.297, 5.892, 10.013], [0.484, 8.935, 12.513], [1.046, 6.65, 9.331], [7.012, 6.582, 7.546], [9.581, 9.052, 13.418], [3.934, 6.487, 6.168], [3.051, 8.47, 9.534], [9.583, 1.3, 7.495], [5.411, 6.386, 5.473], [4.66, 1.943, 6.447], [0.157, 7.94, 5.226], [6.974, 6.236, 5.945], [9.565, 0.113, 11.212], [3.106, 1.765, 9.79], [8.56, 1.394, 11.334], [1.915, 0.639, 7.683], [9.534, 1.0, 5.891], [1.792, 3.168, 7.812], [2.84, 7.321, 5.308], [8.152, 7.243, 8.506], [7.395, 0.229, 8.11], [2.162, 9.77, 5.422], [4.149, 7.168, 7.609], [7.429, 4.682, 5.626], [3.195, 5.057, 6.393], [1.643, 8.293, 5.805], [5.134, 9.515, 11.936], [4.918, 6.716, 10.05], [9.048, 9.944, 5.624], [7.467, 2.858, 7.54], [9.345, 10.462, 14.066], [4.734, 4.533, 11.397], [5.573, 0.494, 11.528], [4.41, 3.12, 7.537], [1.981, 0.748, 6.038], [2.859, 1.57, 11.396], [0.579, 1.934, 9.786], [5.58, 8.95, 8.707], [1.824, 2.741, 11.889], [7.337, 3.072, 5.932], [9.196, 7.953, 7.478], [1.437, 8.235, 7.402], [0.533, 9.952, 11.222], [5.545, 2.298, 18.856], [0.35, 9.866, 20.896], [2.189, 1.842, 24.173], [0.436, 8.241, 24.598], [2.02, 3.774, 16.115], [2.192, 11.089, 22.589], [3.802, 1.989, 20.643], [5.69, 11.096, 22.586], [9.188, 1.844, 24.171], [5.689, 8.569, 22.786], [7.102, 3.597, 19.238], [5.689, 1.846, 24.17], [3.643, 9.783, 14.538], [0.644, 4.703, 20.955], [5.689, 3.319, 22.78], [7.393, 8.716, 19.191], [7.44, 9.683, 23.069], [7.44, 5.801, 24.542], [5.689, 7.096, 24.174], [0.44, 4.429, 23.071], [3.94, 5.8, 24.546], [7.238, 4.622, 20.902], [2.67, 5.9, 16.672], [9.255, 11.336, 20.536], [3.817, 7.26, 20.473], [7.29, 7.25, 20.615], [9.176, 7.772, 18.901], [4.512, 1.956, 15.715], [0.439, 5.799, 24.543], [9.19, 8.564, 22.777], [7.613, 1.97, 20.327], [7.442, 8.243, 24.596], [5.653, 7.513, 18.762], [7.44, 4.433, 23.069], [2.189, 8.562, 22.783], [8.203, 4.809, 18.225], [3.938, 9.681, 23.073], [3.921, 3.464, 19.238], [7.439, 11.051, 24.544], [0.438, 11.048, 24.54], [3.956, 4.639, 20.927], [2.189, 3.312, 22.782], [4.003, 9.964, 20.9], [0.435, 9.19, 16.978], [3.937, 8.242, 24.601], [5.688, 11.36, 20.464], [9.19, 3.315, 22.782], [2.672, 5.029, 18.614], [0.42, 1.865, 20.333], [2.279, 9.055, 16.233], [3.938, 4.432, 23.071], [2.195, 5.871, 20.469], [0.953, 7.25, 19.908], [2.109, 11.344, 20.469], [2.189, 7.092, 24.175], [5.688, 5.847, 22.588], [3.938, 2.992, 24.597], [3.94, 11.05, 24.546], [4.03, 8.823, 19.121], [7.438, 2.993, 24.595], [9.187, 11.092, 22.586], [2.214, 7.415, 15.137], [5.597, 6.209, 20.472], [9.19, 5.842, 22.585], [0.439, 2.99, 24.601], [7.446, 9.991, 20.939], [0.307, 8.906, 19.014], [2.414, 2.178, 18.446], [9.189, 7.095, 24.169], [0.254, 5.312, 13.962], [0.44, 9.678, 23.068], [2.191, 5.841, 22.59], [6.478, 10.548, 15.402], [8.393, 5.728, 15.365], [5.519, 4.855, 18.873], [3.3, 8.254, 12.662], [2.196, 9.931, 19.01], [10.327, 2.075, 17.017], [5.017, 6.668, 13.417], [9.087, 10.303, 18.802], [5.733, 10.047, 19.018], [6.6, 6.248, 16.894], [10.059, 6.24, 15.191], [1.986, 11.273, 15.911], [1.54, 2.226, 16.827], [4.768, 10.78, 15.628], [1.988, 0.159, 11.568], [2.84, 7.722, 17.677], [5.847, 5.367, 12.626], [7.314, 6.111, 11.804], [4.117, 9.894, 17.086], [6.337, 4.252, 13.777], [4.32, 1.476, 12.077], [9.299, 5.91, 20.157], [8.806, 10.122, 16.303], [0.437, 5.98, 16.723], [7.456, 8.472, 17.09], [4.492, 5.686, 16.223]]}, "notes_on_the_results": {"known_limit": "Where our DFT code holds a lanthanide's 4f shell in the core, it uses pslibrary's PAW files with an added f projector. That projector was set by agreement with VASP, so a repeat in VASP isn't wholly independent. "}, "run_times": ["melt and quench of 2 cells with the learned potential PET-MAD, 64 runs (170 atoms): 4,188 to 8,327 s each on 4 vCPUs (AMD EPYC).", "r²SCAN relaxation in our DFT code, 128 runs (170 atoms): 178 to 1,289 s each on 16 vCPUs (AMD EPYC, Intel Xeon).", "HSE06 single point in our DFT code, 4 runs (170 atoms): 519 to 1,327 s each on 16 vCPUs (AMD EPYC, Intel Xeon)."]}